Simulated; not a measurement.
{"formula": "Nd5Si3C", "space_group": "P6_3/mcm", "property": "orbital make-up of the electronic states", "method": {"name": "r²SCAN, with Löwdin's projections of the states", "program": "our DFT code", "known_error": "In our tests on 61 crystals, our DFT code and VASP agreed within 0.05 eV on a centre and 1 point on a share nine times in ten, but another choice of orbitals often changes a share by 10 to 60% of itself, and typically moves a centre by 0.1 eV, or by 0.3 for an early metal's d and 0.7 for a metal's p."}, "notes": ["Our DFT code projects the states on free atoms' orbitals, made orthogonal by Löwdin's method, and our own script averages over energy, so counts and shares are approximate.", "A shell's centre is the mean energy of the middle 80% of its filled states, over all its element's atoms, and its marks are the means around their 10% and 90% points. Its count includes its share of the bonds, so a formally empty shell has one too.", "Energies are from the Fermi level, and states are counted down to −17 eV. A shell may have gaps between its marks, so its centre is a mean and needn't be a level. Weight in a distant band can pull a mark far out, and the centre too.", "Densities of states are of both spins, and are converged to about 5%, except beside narrow peaks and in dips. Those at the Fermi level are averaged over about 0.1 eV, so beside a steep edge they take in its tail.", "The rest of the states lies in shells that aren't named, such as most elements' outer s, or in no orbital, as between the atoms. Most metals' empty p shells aren't projected on, so their neighbours' counts and shares take in part of that weight.", "The d shell of Nd is wide enough to take in part of the neighbours' states, so its weight in the filled states and at the Fermi level can be too high.", "The remaining notes are on the crystal's structure and ground state.", "Nd is calculated as trivalent, with its 4f electrons held in the core, so their moment and levels are left out. Its PAW file is pslibrary's, regenerated with an added f projector that was set by agreement with VASP."], "structure": {"cell": {"a": 8.779, "c": 6.798}, "sites": [["Nd", "4d", "1/3", "2/3", 0], ["Nd", "6g", 0.2227, 0, 0.25], ["Si", "6g", 0.5875, 0, 0.25], ["C", "2b", 0, 0, 0]], "relaxed_in": "r²SCAN", "starting_structure": "a calculated one from the Materials Project"}, "values": {"filled_shells": {"Nd 5d": {"electrons_per_atom": 2.0, "centre_eV": null, "lower_mark_eV": null, "upper_mark_eV": -0.3}, "Si 3p": {"electrons_per_atom": 3.1, "centre_eV": -1.37, "lower_mark_eV": -2.6, "upper_mark_eV": -0.3}, "C 2p": {"electrons_per_atom": 3.1, "centre_eV": -1.36, "lower_mark_eV": -2.5, "upper_mark_eV": -0.4}}, "states_at_the_fermi_level_per_eV_per_atom": 0.93, "mean_states_per_eV_per_atom_in_ranges_from_the_fermi_level": {"−1.5 to 0 eV": 0.95, "−0.3 to 0 eV": 0.82, "0 to 0.3 eV": 0.41, "0 to 1.5 eV": 0.51}, "shares_at_the_fermi_level_percent": {"Nd 5d": 50, "Si 3p": 34, "C 2p": 12, "the rest": 4}, "states_at_the_fermi_level_per_eV_per_atom_of_its_element": {"Nd 5d": 0.84, "Si 3p": 0.95, "C 2p": 0.97}}, "ground_state": {"method": "r²SCAN", "program": "our DFT code", "energy_above_hull_meV_per_atom": 90, "magnetic_order_without_4f_moments": "none"}, "notes_on_the_results": {"notes": ["Part of Nd 5d lies far down, among the s bands, which pull its lower mark down to −6.3 eV, and can pull its centre too, which comes out at −1.84 eV, so neither is given as a value.", "Within 1.5 eV of the Fermi level the density of states, per eV and atom and averaged over about 0.1 eV, is highest (1.44) at −1.45 eV. It stays above half of that from −1.98 to −0.33 eV, which reaches beyond those 1.5 eV. Within 1.5 eV of the Fermi level it is lowest (0.19) at +0.25 eV."]}, "run_times": {"this_property": ["Our DFT code, r²SCAN single point with density of states (18 atoms, 150 k-points, 810-point k-mesh for the density of states): 41 s on 16 vCPUs (AMD EPYC)."]}}